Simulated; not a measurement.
{"formula": "V6RuRh5", "space_group": "P2/m", "property": "altermagnetism and spin splitting", "method": {"name": "r²SCAN", "program": "dft", "known_error": "Its classing of a given order agreed with a second analysis for all 137 antiferromagnets in our tests, so it is as sure as the calculated order and structure."}, "notes": ["These values belong to the calculated collinear order, which may well not be the real one, and another order would have others.", "The remaining notes are on the crystal's structure and ground state.", "r²SCAN can give a metal moments that are too large, or that the real one lacks, and can choose the wrong order."], "structure": {"cell": {"a": 4.453, "b": 5.589, "c": 6.542, "beta": 96.81}, "sites": [["V", "2i", 0, 0.2477, 0], ["V", "4o", 0.2818, 0.2481, 0.6907], ["Ru", "1d", 0.5, 0, 0], ["Rh", "1e", 0.5, 0.5, 0], ["Rh", "2m", 0.2186, 0, 0.3569], ["Rh", "2n", 0.2185, 0.5, 0.3539]], "relaxed_in": "r²SCAN", "starting_structure": "a calculated one from the Alexandria database"}, "values": {"is_altermagnet": false, "largest_spin_moment_within_a_sphere_μB": 0.7}, "ground_state": {"method": "r²SCAN", "program": "dft", "energy_above_hull_meV_per_atom": 25, "magnetic_order": "antiferromagnetic"}, "notes_on_the_results": {"notes": ["In the calculated order, spins are parallel out to 2.82 Å, and opposed in all of the V2–V2 pairs at 3.32 Å and in all at 3.34 Å. An element's sites are numbered as they come in the structure. The real crystal's pattern can be another.", "It isn't an altermagnet, since an inversion takes one spin's atoms to the other's, which makes the two spins' bands the same at every k-point. None of the orders that were searched is one."]}}